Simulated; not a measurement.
{"formula": "Sr2Pt2Si", "space_group": "C2/c", "property": "plasma frequency and Fermi velocity", "method": {"name": "r²SCAN", "program": "The DFT code and BoltzTraP2 26.3.1", "known_error": "In our tests on 28 metals, its plasma frequencies missed the measured ones by 13% in the median and were mostly too high, most of all in the magnets Fe and FeSn, at 1.7 and 2.6 times the measured."}, "notes": ["The sums over the Fermi surface are at 300 K, without spin–orbit coupling. The plasma frequency is Drude's, unscreened. All electrons are taken to have one mean free path λ, which isn't calculated. Correlations that make electrons heavier are left out."], "caution": "Some of these results are doubtful; see the notes after them.", "values": {"plasma_frequency_eV": 2.78, "rms_fermi_velocity_1e5_m_per_s": 4.03, "resistivity_times_mean_free_path_1e-16_ohm_m2": 28.2, "lowest_plasma_frequency_eV": 1.5, "highest_plasma_frequency_eV": 4.3, "resistivity_times_mean_free_path_along_best_axis_1e-16_ohm_m2": 12.8, "resistivity_times_mean_free_path_along_worst_axis_1e-16_ohm_m2": 72.7}, "structure": {"cell": {"a": 9.819, "b": 5.995, "c": 7.976, "beta": 100.89}, "sites": [["Sr", "8f", 0.1539, 0.1202, 0.152], ["Pt", "8f", 0.1209, 0.3708, 0.5051], ["Si", "4e", 0, 0.5825, 0.25]], "relaxed_in": "r²SCAN", "starting_structure": "a calculated one from the Alexandria database"}, "ground_state": {"method": "r²SCAN", "program": "dft", "energy_above_hull_meV_per_atom": 62, "magnetic_order": "none"}, "notes_on_the_results": {"notes": ["The plasma frequency is 4.30 eV along c, 1.56 normal to the bc plane and 1.50 along b, with a root mean square of 2.78. On their own k-mesh, these sums have 0.42 states per eV and atom at the Fermi level.", "The resistivity times λ is 12.8 × 10⁻¹⁶ Ω m² at 2° from c, 67.9 at 2° from the normal to the bc plane and 72.7 along b, with a harmonic mean of 28.2.", "A check of the slopes at some points suggests that the interpolation makes the plasma frequency about 4% too low."]}, "run_times": {"this_property": ["r²SCAN single point with band energies, 24 runs (10 atoms, 196 k-points): from 8 s (bands at 88 k-points) to 39 s (bands at 1,457 k-points) on 16 vCPUs (AMD EPYC), summing to 11 min.", "BoltzTraP2, band interpolation and Boltzmann transport, 4 runs (10 atoms, 4 bands): from 2 s (88 irreducible k-points) to 18 s (1,944 irreducible k-points) on 4 vCPUs (AMD EPYC), summing to 28 s.", "BoltzTraP2, band interpolation and Boltzmann transport, 2 runs (10 atoms, 4 bands): 61 s (5,298 irreducible k-points) and 11 min (14,573 irreducible k-points) on 32 vCPUs.", "Together these used 9.1 vCPU-hours."]}}